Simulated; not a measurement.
{"formula": "Mg4P2O", "space_group": "I4/mmm", "property": "electric field gradients and quadrupole couplings", "method": {"name": "r²SCAN", "program": "dft", "known_error": "In our tests on 74 crystals, 83 quadrupole couplings of various elements lay typically 10% from the measured ones, and within 25% four times in five, though small ones can be far off."}, "notes": ["The gradients are for atoms at rest. Vzz is the tensor's principal value of largest size. A coupling is the size of eQVzz/h, for the isotope's tabulated quadrupole moment Q (Stone, IAEA, INDC(NDS)-0833, 2021). A site's number counts its element's sites in the structure's order.", "The remaining notes are on the crystal's structure and ground state.", "The gap in r²SCAN is typically 20 to 30% too narrow, by our tests."], "values": {"sites": {"Mg1": {"Vzz_1e21_V_per_m2": -2.48, "asymmetry": 0.01, "Vzz_axis": "at right angles to c (towards a neighbouring O)", "isotope": "25Mg", "quadrupole_coupling_size_MHz": 12.0, "highest_NQR_line_MHz": 3.59}, "Mg2": {"Vzz_1e21_V_per_m2": -1.38, "asymmetry": 0.0, "Vzz_axis": "along c (along its bonds to O and P)", "isotope": "25Mg", "quadrupole_coupling_size_MHz": 6.62, "highest_NQR_line_MHz": 1.99}, "P": {"Vzz_1e21_V_per_m2": -0.93, "asymmetry": 0.0}, "O": {"Vzz_1e21_V_per_m2": 1.18, "asymmetry": 0.0, "isotope": "17O", "quadrupole_coupling_size_MHz": 0.732, "highest_NQR_line_MHz": 0.22}}}, "structure": {"cell": {"a": 4.018, "c": 13.427}, "sites": [["Mg", "4c", 0, 0.5, 0], ["Mg", "4e", 0, 0, 0.171], ["P", "4e", 0, 0, 0.3614], ["O", "2a", 0, 0, 0]], "relaxed_in": "r²SCAN", "starting_structure": "a guess, made by putting other elements into another crystal's structure, and relaxing or resizing it with learned potentials"}, "ground_state": {"method": "r²SCAN", "program": "dft", "energy_above_hull_meV_per_atom": 94, "magnetic_order": "none"}, "run_times": {"this_property": ["r²SCAN single point with electric field gradients (7 atoms, 400 k-points): 5 s on 4 vCPUs (AMD EPYC)."]}}